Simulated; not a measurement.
{"material": "Lu5Sn3", "space_group": "P6_3/mcm (193)", "method": "Plane-wave PAW DFT in our DFT code, on a perfect, fully ordered crystal, which may really be disordered, or stable only at another pressure or temperature. The main method, r²SCAN, relaxed it at 0 K within its space group, and searched its primitive cell for a lower electronic or magnetic state. Its Fermi surface is in r²SCAN, PBEsol, LAK (the meta-GGA of Lebeda, Aschebrock and Kümmel), HSE06 and r²SCAN with spin–orbit coupling, all from that structure and any moments, with no further search. Spin–orbit coupling is left out unless it's named. The interpolated bands were cut into sheets at a row of energies, for a thermal mean at 295 K, and Chambers's formula was summed over the electrons' semiclassical orbits on them, without magnetic breakdown. Except in any section on phonons, the scattering isn't calculated. Every state is assumed to have either the same mean free path λ or the same relaxation time, whose size then cancels from the weak-field Hall coefficient. In r²SCAN, PBEsol, LAK, HSE06 and r²SCAN with spin–orbit coupling the sheets are the program's coarser ones, since the run with the usual ones failed. The Hall tensors for assumed scattering in r²SCAN, PBEsol, LAK, HSE06 and r²SCAN with spin–orbit coupling, at 295 K, and any bands' parts of them, come instead from further runs, in which our own code summed the weak-field limit of Chambers's formula over the sheets' triangles, with no orbits. Those sheets were cut at the usual accuracy. In r²SCAN and PBEsol that sum took a denser row of energies, since its terms change sharply with energy.", "definitions": "The Hall tensor R is that of E = (R B) × J, and is negative for electrons. Its mean is a third of its trace. The Hall density is 1/|eR|, from that mean, and counts the carriers only for a single round pocket. ρλ is the resistivity times an equal path, and its mean is that of the mean conductivity. The Hall mobility is the size of the mean R over the mean resistivity, so in an anisotropic metal it mixes directions. It's left out where the anisotropy is extreme, or puts it above the mobility for every choice of axes. The ballistic conductance is per area of the named plane. x lies along a, y in the plane of a and b, and z at right angles to both.", "tests": "Our tests, as shares of a Hall tensor's largest component (or of 0.5e-10 m³/C, if that is more), for assumed scattering: in the main method, finer meshes and sheets moved about 4,000 metals' tensors at 0 K by a median 0.3%, about one in 100 by over 10%, and the worst by 56%. Our own sum over the triangles stands in for the orbits where the usual sheets failed, where ρλ differs over tenfold between directions, or where the tensors at 0 and 295 K lie very far apart. In PBEsol, VASP with BoltzTraP2 repeated 131 cells of up to 8 atoms within a median 2.5% for equal paths and 5% for equal times, though a tenth were over about 20% off, and the worst 73%. The finer settings moved the mean transverse magnetoresistance at 100 T nm by a median 0.3% of itself and up to 20%, where it's over 0.001%. HSE06's k-mesh is twice as coarse as the others', and neither it nor the phonons' meshes were tested.", "lab_check": "Our Hall coefficients missed their lab check, which was fixed beforehand for equal paths. In 15 nonmagnetic compounds at room temperature, two of them silicides and none an aluminide, the main method's differed from the measured ones by a median 59%, with one sign wrong, and 5 of 14 elements' signs were wrong too. For equal times the compounds' differed by 57%, with no sign wrong. With the phonons' own scattering they differed by 39%, with no sign wrong, in the 14 that gave a value. Most of the measurements are of films or were read off figures, and three doubtful ones were left out. Other studies of three of our worst misses, which we looked for only afterwards, differ from those used by up to tenfold and lie nearer to ours, so these figures may overstate our errors up to twofold.", "series": ["Crystals in P6_3/mcm with 6 Sn and 4+6 X in the primitive cell: Hall coefficients", "Crystals in P6_3/mcm with 4+6 Lu and 6 X in the primitive cell: Hall coefficients"], "doubts": ["Some of these results are doubtful; see the notes after them."], "with_the_phonons'_scattering": "Its phonons weren't calculated, so its stability is unchecked too.", "Hall_coefficient_at_295_K_for_assumed_scattering_1e-10_m3_C": {"r²SCAN": {"equal_mean_free_paths": {"field along a": -7.49, "field along c": -7.25, "mean": -7.41}, "equal_relaxation_times": {"field along a": -19.6, "field along c": -9.19, "mean": -16.1}}, "PBEsol": {"equal_mean_free_paths": {"field along a": -8.13, "field along c": -11.9, "mean": -9.38}, "equal_relaxation_times": {"field along a": -22.2, "field along c": -16.8, "mean": -20.4}}, "LAK": {"equal_mean_free_paths": {"field along a": -7.33, "field along c": -8.81}, "equal_relaxation_times": {"field along a": -18.8, "field along c": -9.95, "mean": -15.9}}, "HSE06": {"equal_mean_free_paths": {"field along a": -7.19, "field along c": -8.81, "mean": -7.73}, "equal_relaxation_times": {"field along a": -17.9, "field along c": -10.8, "mean": -15.6}}, "r²SCAN with spin–orbit coupling": {"equal_mean_free_paths": {"field along a": -9.15, "field along c": -8.88, "mean": -9.06}, "equal_relaxation_times": {"field along a": -23.7, "field along c": -10.9, "mean": -19.4}}}, "its_mean_for_equal_paths": {"sign": "All 5 methods with a value have it negative, though they share that assumption.", "range_across_methods_1e-10_m3_C": 1.97, "as_percent_of_their_mean_size": 24.0}, "from_that_mean": {"r²SCAN": {"sign": "as of electrons", "Hall_density_1e22_per_cm3": 0.842, "Hall_density_per_atom": 0.22, "Hall_mobility_for_each_nm_of_path_cm2_V_s": 1.92}, "PBEsol": {"sign": "as of electrons", "Hall_density_1e22_per_cm3": 0.665, "Hall_density_per_atom": 0.174, "Hall_mobility_for_each_nm_of_path_cm2_V_s": 2.49}, "LAK": {"sign": "as of electrons", "Hall_density_1e22_per_cm3": 0.797, "Hall_density_per_atom": 0.208, "Hall_mobility_for_each_nm_of_path_cm2_V_s": 2.08}, "HSE06": {"sign": "as of electrons", "Hall_density_1e22_per_cm3": 0.808, "Hall_density_per_atom": 0.211, "Hall_mobility_for_each_nm_of_path_cm2_V_s": 1.98}, "r²SCAN with spin–orbit coupling": {"sign": "as of electrons", "Hall_density_1e22_per_cm3": 0.689, "Hall_density_per_atom": 0.18, "Hall_mobility_for_each_nm_of_path_cm2_V_s": 2.2}}, "by_band_in_r²SCAN_for_equal_paths": {"about": "The bands near the Fermi level, upwards in energy, but for those with next to no part. Two that a screw axis sticks together on a face of the zone count as one.", "bands": [{"percent_of_the_conductivity": 84.6, "part_of_the_mean_Hall_coefficient_1e-10_m3_C": -4.05}, {"percent_of_the_conductivity": 15.4, "part_of_the_mean_Hall_coefficient_1e-10_m3_C": -3.36}]}, "magnetoresistance": {"about": "The rise of the resistivity in a field, in % and to no finer than 0.001, for equal paths. It depends only on the field times the path. A mean is over fields and currents along x, y and z. These values have no lab check.", "transverse_mean": {"r²SCAN": {"100 T nm": 3.1, "1000 T nm": 62.0}, "PBEsol": {"100 T nm": 3.3, "1000 T nm": 59.0}, "LAK": {"100 T nm": 3.8, "1000 T nm": 67.0}, "HSE06": {"100 T nm": 2.9, "1000 T nm": 60.0}, "r²SCAN with spin–orbit coupling": {"100 T nm": 3.0, "1000 T nm": 63.0}}, "longitudinal_mean": {"r²SCAN": {"100 T nm": 1.4, "1000 T nm": 22.0}, "PBEsol": {"100 T nm": 1.5, "1000 T nm": 21.0}, "LAK": {"100 T nm": 1.6, "1000 T nm": 22.0}, "HSE06": {"100 T nm": 1.3, "1000 T nm": 21.0}, "r²SCAN with spin–orbit coupling": {"100 T nm": 1.3, "1000 T nm": 21.0}}, "in_r²SCAN_at_100_T_nm": {"field along x": {"current along x": 1.9, "current along y": 4.1, "current along z": 1.6}, "field along y": {"current along x": 4.2, "current along y": 1.9, "current along z": 1.6}, "field along z": {"current along x": 3.6, "current along y": 3.6, "current along z": 0.34}}}, "Fermi_surface": {"r²SCAN": {"rho_lambda_1e-16_ohm_m2": {"along a": 43.4, "along c": 31.5, "mean": 38.6}, "mean_speed_1e5_m_s": 3.1, "ballistic_conductance_1e15_S_m2": {"(0001)": 0.217, "(10-10)": 0.176, "(11-20)": 0.178, "(10-11)": 0.206}}, "PBEsol": {"rho_lambda_1e-16_ohm_m2": {"along a": 41.9, "along c": 31.3, "mean": 37.7}, "mean_speed_1e5_m_s": 3.02, "ballistic_conductance_1e15_S_m2": {"(0001)": 0.22, "(10-10)": 0.182, "(11-20)": 0.184, "(10-11)": 0.21}}, "LAK": {"rho_lambda_1e-16_ohm_m2": {"along a": 41.1, "along c": 32.2, "mean": 37.6}, "mean_speed_1e5_m_s": 3.17, "ballistic_conductance_1e15_S_m2": {"(0001)": 0.215, "(10-10)": 0.184, "(11-20)": 0.186, "(10-11)": 0.209}}, "HSE06": {"rho_lambda_1e-16_ohm_m2": {"along a": 44.5, "along c": 31.4, "mean": 39.0}, "mean_speed_1e5_m_s": 3.56, "ballistic_conductance_1e15_S_m2": {"(0001)": 0.217, "(10-10)": 0.173, "(11-20)": 0.175, "(10-11)": 0.205}}, "r²SCAN with spin–orbit coupling": {"rho_lambda_1e-16_ohm_m2": {"along a": 47.2, "along c": 32.7, "mean": 41.2}, "mean_speed_1e5_m_s": 2.87, "ballistic_conductance_1e15_S_m2": {"(0001)": 0.208, "(10-10)": 0.163, "(11-20)": 0.166, "(10-11)": 0.194}}}, "at_0_K": {"Hall_coefficient_1e-10_m3_C": {"r²SCAN": {"equal_relaxation_times": {"field along a": -19.8, "field along c": -3.19, "mean": -14.3}}, "r²SCAN with spin–orbit coupling": {"equal_mean_free_paths": {"field along a": -20.1, "field along c": -4.08, "mean": -14.8}, "equal_relaxation_times": {"field along a": -24.4, "field along c": -3.12, "mean": -17.3}}}, "largest_change_of_a_component_with_finer_meshes_and_sheets_in_r²SCAN": {"equal_mean_free_paths": {"1e-10_m3_C": 0.46, "percent_of_the_largest_component": 5.7}, "equal_relaxation_times": {"1e-10_m3_C": 0.84, "percent_of_the_largest_component": 4.2}}}, "copper_calculated_likewise": {"Hall_coefficient_at_295_K_1e-10_m3_C": {"with_the_phonons'_scattering": {"r²SCAN": -0.399, "PBEsol": -0.389, "RPBE": -0.477}, "equal_mean_free_paths": {"r²SCAN": -0.357, "PBEsol": -0.358, "LAK": -0.35, "HSE06": -0.375}, "equal_relaxation_times": {"r²SCAN": -0.452, "PBEsol": -0.453, "LAK": -0.444, "HSE06": -0.472}}, "transverse_magnetoresistance_at_100_T_nm_percent": {"r²SCAN": 0.027, "PBEsol": 0.027, "LAK": 0.027, "HSE06": 0.028}}, "structure_in_r²SCAN": {"conventional_cell": {"lengths_A": [8.7157, 8.7157, 6.3585], "angles_deg": [90.0, 90.0, 120.0]}, "primitive_vectors_A": [[8.7157, 0.0, 0.0], [-4.3579, 7.548, 0.0], [0.0, 0.0, 6.3585]], "fractional_sites": [["Lu", 0.3333, 0.6667, 0.0], ["Lu", 0.6667, 0.3333, 0.5], ["Lu", 0.6667, 0.3333, 0.0], ["Lu", 0.3333, 0.6667, 0.5], ["Lu", 0.2374, 0.0, 0.25], ["Lu", 0.0, 0.2374, 0.25], ["Lu", 0.7626, 0.7626, 0.25], ["Lu", 0.7626, 0.0, 0.75], ["Lu", 0.0, 0.7626, 0.75], ["Lu", 0.2374, 0.2374, 0.75], ["Sn", 0.6053, 0.0, 0.25], ["Sn", 0.0, 0.6053, 0.25], ["Sn", 0.3947, 0.3947, 0.25], ["Sn", 0.3947, 0.0, 0.75], ["Sn", 0.0, 0.3947, 0.75], ["Sn", 0.6053, 0.6053, 0.75]]}, "notes_on_the_results": {"doubts": ["In HSE06 the program warned of a possible lower state, with a gap or unpaired spins, though true metals can get that warning too. None was searched for.", "At 0 K, finer settings move r²SCAN's Hall tensor for equal paths by over 5% of its largest component.", "In LAK and r²SCAN with spin–orbit coupling the Hall tensor's terms change sharply with energy, which our row of energies may not resolve, so at 295 K it may be 10% off or more."]}, "run_times": ["r²SCAN relaxation of the crystal, with a search for lower electronic states, in our DFT code (16 atoms): 196 s on 32 vCPUs (Intel Xeon).", "r²SCAN Fermi sheets at 295 K, with their orbits in a magnetic field, in our DFT code, in which at least one calculation stopped for want of memory: 204 s on 16 vCPUs (AMD EPYC).", "r²SCAN Fermi sheets at 295 K, with their orbits in a magnetic field, in our DFT code (16 atoms): 259 s on 16 vCPUs (Intel Xeon).", "r²SCAN Fermi sheets at 0 K, with their orbits in a magnetic field, in our DFT code, 2 runs (16 atoms): 216 to 443 s each on 16 vCPUs (Intel Xeon).", "PBEsol Fermi sheets at 295 K, with their orbits in a magnetic field, in our DFT code, in which at least one calculation stopped for want of memory: 162 s on 16 vCPUs (AMD EPYC).", "PBEsol Fermi sheets at 295 K, with their orbits in a magnetic field, in our DFT code (16 atoms): 147 s on 16 vCPUs (AMD EPYC).", "LAK Fermi sheets at 295 K, with their orbits in a magnetic field, in our DFT code, in which at least one calculation stopped for want of memory: 312 s on 16 vCPUs (AMD EPYC 9755).", "LAK Fermi sheets at 295 K, with their orbits in a magnetic field, in our DFT code (16 atoms): 462 s on 16 vCPUs (Intel Xeon).", "HSE06 Fermi sheets at 295 K, with their orbits in a magnetic field, in our DFT code, in which at least one calculation stopped for want of memory: 812 s on 16 vCPUs (Intel Xeon).", "HSE06 Fermi sheets at 295 K, with their orbits in a magnetic field, in our DFT code (16 atoms): 174 s on 16 vCPUs (AMD EPYC).", "r²SCAN with spin–orbit coupling Fermi sheets at 295 K, with their orbits in a magnetic field, in our DFT code, in which at least one calculation stopped for want of memory: 295 s on 16 vCPUs (AMD EPYC).", "r²SCAN with spin–orbit coupling Fermi sheets at 295 K, with their orbits in a magnetic field, in our DFT code (16 atoms): 154 s on 16 vCPUs (Intel Xeon).", "r²SCAN with spin–orbit coupling Fermi sheets at 0 K, with their orbits in a magnetic field, in our DFT code (16 atoms): 184 s on 16 vCPUs (AMD EPYC).", "r²SCAN Fermi sheets at 295 K, for the sum over their triangles, in our DFT code, 2 runs (16 atoms): 2,671 to 7,663 s each on 16 vCPUs (Intel Xeon).", "PBEsol Fermi sheets at 295 K, for the sum over their triangles, in our DFT code, 2 runs (16 atoms): 1,101 to 3,743 s each on 16 vCPUs (Intel Xeon).", "LAK Fermi sheets at 295 K, for the sum over their triangles, in our DFT code (16 atoms): 2,500 s on 16 vCPUs (AMD EPYC).", "HSE06 Fermi sheets at 295 K, for the sum over their triangles, in our DFT code (16 atoms): 1,783 s on 16 vCPUs (Intel Xeon).", "r²SCAN with spin–orbit coupling Fermi sheets at 295 K, for the sum over their triangles, in our DFT code (16 atoms): 1,528 s on 16 vCPUs (AMD EPYC)."]}